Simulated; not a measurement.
{"formula": "MnSbF4", "space_group": "I4_1/amd", "property": "lattice thermal conductivity", "of": {"temperature_K": 300}, "method": {"name": "harmonic phonons by finite displacements in r²SCAN+U", "program": "Our DFT code for the forces and phonopy 4.13 for the interpolation, with our own scripts for the force constants and sums", "known_error": "In our tests of r²SCAN, 11 of 136 crystals with a measured structure had an imaginary mode, and in 7 crystals whose lowest mode was at 20i to 73i cm⁻¹, VASP's lay within 9 cm⁻¹ of it."}, "notes": ["Wavevectors q are in the reciprocal axes of the conventional cell.", "The values leave out spin–orbit coupling.", "The remaining notes are on the crystal's structure and ground state.", "In our tests on five chlorides and bromides, the gap in r²SCAN with a U was up to 1.5 eV too narrow. We have tested no fluoride, whose gap may be several eV too narrow.", "r²SCAN+U can choose the wrong magnetic order, or give one to a crystal that really has none."], "structure": {"origin_choice": 2, "cell": {"a": 8.003, "c": 5.961}, "sites": [["Mn", "4a", 0, 0.75, 0.125], ["Sb", "4b", 0, 0.25, 0.375], ["F", "16h", 0, 0.0136, 0.7375]], "relaxed_in": "r²SCAN+U (U = 1.7 eV on Mn)", "starting_structure": "a calculated one from the Alexandria database"}, "values": {"conductivity_W_per_m_K": null}, "ground_state": {"method": "r²SCAN+U", "program": "our DFT code", "energy_above_hull_meV_per_atom": 373, "magnetic_order": "antiferromagnetic"}, "notes_on_the_results": {"notes": ["No conductivity was calculated, since the Boltzmann equation needs every phonon to be real.", "There are imaginary modes at 3 of the 4 wavevectors that were calculated. The lowest calculated mode is 36i cm⁻¹ at q = (1/2, 1/2, 0). It has 70% of its kinetic energy on F and 26% on Sb. F moves furthest. So the crystal would distort at 0 K, unless zero-point motion prevents it. Heat can make such a structure stable, which harmonic phonons can't show. The interpolation between the waves goes down to 49i cm⁻¹, which may be its own error."]}, "run_times": {"this_property": ["Our DFT code, r²SCAN+U single point (12 atoms, 360 k-points, spin-polarised): 58 s on 4 vCPUs (AMD EPYC).", "Our DFT code, r²SCAN+U single point, 28 runs (spin-polarised): from 42 s (12 atoms, 360 k-points) to 2.3 min (24 atoms, 180 k-points) on 16 vCPUs, summing to 38 min.", "Our DFT code, PBEsol+U single point, 5 runs (12 atoms, spin-polarised): from 6 s (3×3×3 k-mesh, light settings) to 19 s (6×6×6 k-mesh) on 4 vCPUs (AMD EPYC), summing to 59 s.", "Our DFT code, PBEsol+U relaxation (12 atoms, 96 k-points, spin-polarised, 6 steps): 25 s on 4 vCPUs (AMD EPYC).", "Our DFT code, PBEsol+U search for the lowest filling of the orbitals (12 atoms, 3×3×3 k-mesh, spin-polarised, light settings): 8 s on 4 vCPUs (AMD EPYC).", "Our DFT code, PBEsol+U single point with band energies (12 atoms, 192 k-points, bands at 96 k-points, spin-polarised): 18 s on 16 vCPUs (AMD EPYC).", "Our DFT code, PBEsol+U single point with band energies, 4 runs (12 atoms, 192 k-points, spin-polarised): from 24 s (bands at 17 k-points) to 38 s (bands at 51 k-points) on 4 vCPUs (AMD EPYC), summing to 2.0 min.", "phonopy, phonon spectrum and thermal properties from given force constants (12 atoms): 2 s on 4 vCPUs (AMD EPYC).", "phonopy, phonon density of states from given force constants (12 atoms): 2 s on 4 vCPUs (AMD EPYC).", "Together these used 10 vCPU-hours."]}}